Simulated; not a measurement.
{"formula": "Cs2CO3", "space_group": "P2_1/c", "property": "phonon spectrum", "method": {"name": "harmonic phonons by finite displacements in r²SCAN", "program": "The DFT code for the forces and phonopy 4.13 for the interpolation, with our own scripts for the force constants and sums", "known_error": "In our tests of r²SCAN on insulators without moments, the highest optical frequency at Γ, without any longitudinal shift, was typically 1.3% from the measured one (91 crystals) and the entropy at 298 K 1.2% (62), with nine in ten within about 6 and 4%, but one soft polar mode was 30% too low."}, "notes": ["The force constants are from frozen waves at 8 distinct wavevectors, on a superlattice that is at least 12 Å across.", "The LO–TO splitting is from Born charges and ε∞ found by perturbation theory with r²SCAN.", "The optical frequencies at Γ are without the shift of the longitudinal modes.", "The sums over the modes are given whether or not the crystal survives to each temperature, and leave out anharmonicity and thermal expansion.", "An instability between the calculated wavevectors could be missed, as could a weak one to a uniform strain.", "The Debye temperature is that of a Debye spectrum with the same mean frequency, and can lie far from the usual one, which rests on the sound waves.", "The dispersion's lines are in the reciprocal axes of the conventional cell, and run from Γ up to the wave that doubles the primitive cell. A point with * is interpolated, which is least sure for the lowest branches, and can make a real mode imaginary. At ζ = 0 the longitudinal modes have their shift for that direction.", "Wavevectors q are in the reciprocal axes of the conventional cell.", "The remaining notes are on the crystal's structure and ground state.", "The gap in r²SCAN is typically 20 to 30% too narrow, by our tests."], "structure": {"cell": {"a": 6.105, "b": 10.106, "c": 8.301, "beta": 97.15}, "sites": [["Cs", "4e", 0.2453, 0.1976, 0.4857], ["Cs", "4e", 0.2528, 0.5886, 0.3324], ["C", "4e", 0.2675, 0.5708, 0.7389], ["O", "4e", 0.1331, 0.606, 0.8395], ["O", "4e", 0.2458, 0.044, 0.1688], ["O", "4e", 0.4252, 0.6487, 0.7073]], "relaxed_in": "r²SCAN", "starting_structure": "a calculated one from the Materials Project"}, "values": {"has_imaginary_modes": false, "highest_frequency_cm-1": 1464, "optical_frequencies_at_gamma_cm-1": [30, 35, 37, 41, 44, 44, 48, 54, 54, 55, 57, 62, 62, 62, 63, 64, 69, 72, 74, 74, 77, 80, 82, 85, 97, 116, 118, 122, 125, 125, 133, 135, 136, 138, 139, 145, 150, 155, 158, 158, 161, 164, 166, 168, 179, 672, 673, 674, 675, 679, 680, 680, 681, 870, 870, 871, 871, 1053, 1053, 1053, 1053, 1372, 1375, 1389, 1390, 1398, 1399, 1414, 1424], "highest_longitudinal_frequency_at_gamma_cm-1": 1464, "frequencies_at_zone_boundary_cm-1": {"q = (1/2, 0, 1/2)": [18, 18, 32, 32, 36, 36, 43, 43, 47, 47, 56, 56, 60, 60, 62, 62, 64, 64, 67, 67, 73, 73, 78, 78, 87, 87, 98, 98, 115, 115, 119, 119, 127, 127, 137, 137, 142, 142, 150, 150, 161, 161, 166, 166, 173, 173, 185, 185, 673, 673, 674, 674, 681, 681, 684, 684, 870, 870, 872, 872, 1053, 1053, 1053, 1053, 1374, 1374, 1387, 1387, 1403, 1403, 1436, 1436], "q = (0, 1/2, 0)": [20, 20, 30, 30, 35, 35, 42, 42, 44, 44, 54, 54, 58, 58, 59, 59, 62, 62, 67, 67, 71, 71, 76, 76, 80, 80, 88, 88, 118, 118, 124, 124, 131, 131, 133, 133, 149, 149, 154, 154, 158, 158, 162, 162, 163, 163, 190, 190, 673, 673, 674, 674, 679, 679, 681, 681, 870, 870, 871, 871, 1053, 1053, 1053, 1053, 1381, 1381, 1394, 1394, 1407, 1407, 1429, 1429], "q = (1/2, 0, 0)": [20, 24, 31, 34, 39, 41, 42, 47, 50, 50, 51, 53, 60, 61, 62, 62, 63, 67, 67, 68, 72, 76, 78, 80, 82, 93, 94, 97, 114, 116, 120, 120, 128, 129, 131, 132, 145, 147, 148, 152, 158, 159, 165, 166, 176, 177, 183, 186, 673, 673, 673, 675, 680, 681, 684, 685, 870, 870, 871, 871, 1053, 1053, 1053, 1054, 1373, 1374, 1382, 1390, 1406, 1411, 1421, 1437], "q = (1/2, 1/2, 1/2)": [20, 20, 24, 24, 41, 41, 42, 42, 49, 49, 54, 54, 58, 58, 59, 59, 60, 60, 63, 63, 75, 75, 75, 75, 95, 95, 97, 97, 116, 116, 120, 120, 127, 127, 132, 132, 145, 145, 149, 149, 161, 161, 165, 165, 174, 174, 185, 185, 673, 673, 673, 673, 681, 681, 683, 683, 870, 870, 871, 871, 1053, 1053, 1053, 1053, 1372, 1372, 1385, 1385, 1403, 1403, 1439, 1439], "q = (1/2, 1/2, 0)": [23, 23, 32, 32, 44, 44, 45, 45, 51, 51, 55, 55, 57, 57, 58, 58, 61, 61, 67, 67, 76, 76, 77, 77, 90, 90, 92, 92, 114, 114, 123, 123, 126, 126, 129, 129, 146, 146, 154, 154, 160, 160, 165, 165, 177, 177, 184, 184, 673, 673, 673, 673, 680, 680, 685, 685, 870, 870, 871, 871, 1053, 1053, 1053, 1053, 1371, 1371, 1384, 1384, 1410, 1410, 1432, 1432], "q = (0, 0, 1/2)": [23, 23, 27, 27, 34, 34, 40, 40, 47, 47, 51, 51, 55, 55, 60, 60, 63, 63, 71, 71, 74, 74, 77, 77, 80, 80, 88, 88, 113, 113, 120, 120, 133, 133, 136, 136, 139, 139, 153, 153, 162, 162, 165, 165, 167, 167, 186, 186, 672, 672, 674, 674, 680, 680, 681, 681, 870, 870, 872, 872, 1053, 1053, 1053, 1053, 1374, 1374, 1392, 1392, 1408, 1408, 1424, 1424], "q = (0, 1/2, 1/2)": [23, 23, 25, 25, 36, 36, 40, 40, 42, 42, 48, 48, 57, 57, 60, 60, 66, 66, 70, 70, 76, 76, 76, 76, 77, 77, 84, 84, 115, 115, 119, 119, 133, 133, 135, 135, 143, 143, 152, 152, 160, 160, 161, 161, 176, 176, 183, 183, 673, 673, 674, 674, 680, 680, 680, 680, 870, 870, 871, 871, 1053, 1053, 1053, 1053, 1384, 1384, 1386, 1386, 1413, 1413, 1419, 1419]}, "dispersion_cm-1": {"(ζ, 0, 0)": {"ζ = 0": [0, 0, 0, 30, 35, 37, 41, 44, 48, 48, 54, 54, 55, 57, 61, 62, 63, 64, 66, 71, 74, 74, 76, 77, 80, 82, 85, 97, 116, 118, 125, 125, 133, 135, 135, 138, 138, 139, 147, 150, 158, 158, 161, 164, 166, 168, 178, 203, 672, 673, 674, 675, 680, 680, 680, 681, 870, 871, 871, 871, 1053, 1053, 1053, 1053, 1372, 1375, 1389, 1398, 1399, 1414, 1419, 1446], "ζ = 1/4*": [16, 21, 24, 33, 35, 38, 43, 45, 48, 52, 53, 54, 58, 58, 60, 61, 63, 68, 70, 71, 72, 74, 75, 79, 84, 87, 88, 95, 116, 117, 121, 123, 130, 132, 135, 136, 140, 142, 151, 152, 153, 159, 163, 166, 166, 176, 177, 197, 672, 673, 673, 674, 679, 680, 682, 684, 870, 871, 871, 871, 1053, 1053, 1053, 1053, 1372, 1374, 1386, 1398, 1402, 1413, 1415, 1442], "ζ = 1/2": [20, 24, 31, 34, 39, 41, 42, 47, 50, 50, 51, 53, 60, 61, 62, 62, 63, 67, 67, 68, 72, 76, 78, 80, 82, 93, 94, 97, 114, 116, 120, 120, 128, 129, 131, 132, 145, 147, 148, 152, 158, 159, 165, 166, 176, 177, 183, 186, 673, 673, 673, 675, 680, 681, 684, 685, 870, 870, 871, 871, 1053, 1053, 1053, 1054, 1373, 1374, 1382, 1390, 1406, 1411, 1421, 1437]}, "(0, ζ, 0)": {"ζ = 0": [0, 0, 0, 30, 37, 37, 41, 44, 44, 48, 54, 54, 56, 57, 61, 62, 63, 64, 64, 69, 72, 74, 75, 77, 80, 82, 85, 97, 116, 122, 125, 125, 127, 135, 136, 138, 139, 145, 150, 155, 156, 158, 161, 161, 164, 168, 179, 199, 672, 673, 674, 675, 679, 680, 680, 681, 870, 870, 871, 871, 1053, 1053, 1053, 1053, 1375, 1389, 1390, 1398, 1399, 1414, 1424, 1433], "ζ = 1/4*": [10, 15, 26, 28, 35, 39, 41, 41, 42, 44, 53, 56, 56, 59, 61, 61, 62, 63, 67, 69, 71, 73, 75, 77, 78, 82, 84, 94, 117, 120, 124, 125, 128, 132, 134, 139, 143, 147, 153, 154, 156, 159, 160, 162, 164, 166, 182, 197, 672, 673, 674, 675, 679, 680, 680, 681, 870, 870, 871, 871, 1053, 1053, 1053, 1053, 1377, 1386, 1393, 1396, 1402, 1412, 1426, 1432], "ζ = 1/2": [20, 20, 30, 30, 35, 35, 42, 42, 44, 44, 54, 54, 58, 58, 59, 59, 62, 62, 67, 67, 71, 71, 76, 76, 80, 80, 88, 88, 118, 118, 124, 124, 131, 131, 133, 133, 149, 149, 154, 154, 158, 158, 162, 162, 163, 163, 190, 190, 673, 673, 674, 674, 679, 679, 681, 681, 870, 870, 871, 871, 1053, 1053, 1053, 1053, 1381, 1381, 1394, 1394, 1407, 1407, 1429, 1429]}, "(0, 0, ζ)": {"ζ = 0": [0, 0, 0, 30, 35, 37, 41, 44, 48, 48, 54, 54, 55, 57, 61, 62, 63, 63, 64, 70, 74, 74, 77, 78, 80, 85, 86, 97, 116, 118, 123, 125, 125, 133, 135, 138, 139, 145, 150, 155, 158, 158, 161, 164, 166, 168, 173, 201, 672, 673, 674, 675, 680, 680, 680, 681, 870, 871, 871, 872, 1053, 1053, 1053, 1053, 1372, 1375, 1389, 1398, 1399, 1406, 1414, 1439], "ζ = 1/4*": [15, 15, 22, 28, 32, 36, 40, 44, 47, 50, 50, 54, 55, 56, 57, 58, 63, 66, 68, 71, 74, 74, 78, 79, 79, 86, 87, 89, 114, 115, 120, 123, 131, 131, 134, 137, 141, 144, 149, 155, 159, 160, 163, 165, 167, 171, 173, 197, 672, 673, 674, 675, 680, 680, 680, 681, 870, 870, 871, 872, 1053, 1053, 1053, 1053, 1373, 1375, 1389, 1396, 1403, 1408, 1416, 1434], "ζ = 1/2": [23, 23, 27, 27, 34, 34, 40, 40, 47, 47, 51, 51, 55, 55, 60, 60, 63, 63, 71, 71, 74, 74, 77, 77, 80, 80, 88, 88, 113, 113, 120, 120, 133, 133, 136, 136, 139, 139, 153, 153, 162, 162, 165, 165, 167, 167, 186, 186, 672, 672, 674, 674, 680, 680, 681, 681, 870, 870, 872, 872, 1053, 1053, 1053, 1053, 1374, 1374, 1392, 1392, 1408, 1408, 1424, 1424]}}, "density_of_states": {"bin_width_cm-1": 100, "percent_of_modes": [39, 28, 0, 0, 0, 0, 11, 0, 6, 0, 6, 0, 0, 6, 5]}, "mean_frequency_cm-1": 401, "mean_frequency_by_element_cm-1": {"Cs": 63, "C": 972, "O": 436}, "debye_temperature_of_the_mean_frequency_K": 769, "widest_gap_cm-1": 469, "branch_groups": [{"branches": 28, "range_cm-1": [0, 100], "kinetic_energy_percent": {"Cs": 80, "O": 18}}, {"branches": 20, "range_cm-1": [111, 203], "kinetic_energy_percent": {"O": 83}}, {"branches": 8, "range_cm-1": [672, 685], "kinetic_energy_percent": {"O": 93}}, {"branches": 4, "range_cm-1": [870, 873], "kinetic_energy_percent": {"C": 81, "O": 19}}, {"branches": 4, "range_cm-1": [1052, 1054], "kinetic_energy_percent": {"O": 100}}, {"branches": 8, "range_cm-1": [1371, 1464], "kinetic_energy_percent": {"C": 73, "O": 27}}], "zero_point_energy_meV_per_atom": 74.6, "vibrational_free_energy_meV_per_atom": {"50 K": 73, "100 K": 67, "200 K": 45, "298 K": 15, "600 K": -113, "1000 K": -334}, "vibrational_entropy_J_per_K_mol_atoms": {"50 K": 7.3, "100 K": 15.6, "200 K": 26.2, "298 K": 33.1, "600 K": 47.1, "1000 K": 58.7}, "isochoric_heat_capacity_J_per_K_mol_atoms": {"50 K": 9.6, "100 K": 13.9, "200 K": 16.5, "298 K": 18.2, "600 K": 21.8, "1000 K": 23.5}, "isochoric_specific_heat_at_298_K_J_per_g_K": 0.336, "mean_on_site_force_constant_N_per_m": {"Cs": 38, "C": 837, "O": 342}, "rms_displacement_along_one_axis_at_298_K_Å": {"Cs": 0.171, "C": 0.155, "O": 0.214}, "rms_displacement_along_one_axis_at_0_K_Å": {"Cs": 0.051, "C": 0.062, "O": 0.083}, "rms_displacement_by_axis_at_298_K_Å": {"Cs": {"a": 0.169, "b": 0.163, "c": 0.177}, "C": {"a": 0.148, "b": 0.139, "c": 0.168}, "O": {"a": 0.204, "b": 0.17, "c": 0.242}}}, "measured": ["The measured heat capacity is 20.65 J/(K·mol of atoms), at 298 K, from a thermochemical table (quoted by the CRC Handbook of Chemistry and Physics, 2000).", "The measured standard entropy is 34.08 J/(K·mol of atoms), at 298 K, from a thermochemical table (quoted by the CRC Handbook of Chemistry and Physics, 2000).", "A measured heat capacity is at constant pressure, and so tends to lie above one at constant volume. It also includes any share of the spins and of the conduction electrons.", "A measured entropy includes any share of the spins and of the conduction electrons, and what expansion adds, which a value at a fixed volume leaves out.", "Measured: heat capacity 29.583 cal/(mol K) (298 K).", "Measured: heat capacity 123.9 J/(mol K), or 20.65 J/(K·mol of atoms) (298 K).", "Measured: heat capacity 123.9 J/(mol K) (298 K).", "Measured: standard entropy 204 J/(mol K) (298 K).", "Measured: standard entropy 204.5 J/(mol K) (298.15 K, evaluated compilation)."], "ground_state": {"method": "r²SCAN", "program": "dft", "energy_above_hull_meV_per_atom": 0, "magnetic_order": "none"}, "notes_on_the_results": {"notes": ["The zone's boundary is listed only where a wave doubles the cell. The softest mode there has 83% of its kinetic energy on Cs and 15% on O. O moves furthest."]}, "run_times": {"this_property": ["r²SCAN single point (24 atoms, 32 k-points): 33 s on 4 vCPUs (AMD EPYC).", "r²SCAN single point, 162 runs: from 9 s (24 atoms, 32 k-points) to 38 s (48 atoms, 16 k-points) on 16 vCPUs, summing to 57 min.", "r²SCAN DFPT permittivity and Born charges with their ground state (24 atoms, 24 k-points, further k-points of its own for the field's response): 29 s on 16 vCPUs (Intel Xeon).", "phonopy, phonon spectrum and thermal properties from given force constants (24 atoms): 5 s on 4 vCPUs (AMD EPYC).", "phonopy, phonon density of states from given force constants (24 atoms): 3 s on 4 vCPUs (AMD EPYC).", "phonopy, phonon dispersion from given force constants (24 atoms): 2 s on 4 vCPUs (AMD EPYC).", "Together these used 15 vCPU-hours."]}}